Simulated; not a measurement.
{"formula": "CsPbHoBr6", "space_group": "P312", "property": "relaxed structure and formation energy", "method": {"name": "r²SCAN+rVV10", "program": "Our DFT code, and our DFT code for spin–orbit coupling"}, "notes": ["A learned potential took the relaxation's first steps, and DFT finished it. No distortion of lower symmetry was looked for, except any that an order of spins or orbitals brings, so the crystal may be unstable against one.", "The values with spin–orbit coupling rest on a further run, with no atom moved. All the others leave it out. In our tests on four compounds of Pb, formation energies lay 0.12 eV per atom below measured enthalpies on average without the coupling, and 0.03 below with it.", "The hull is built from a list of measured and predicted phases of these elements, in the same method. Most of those were relaxed by a learned potential and then loosely by DFT, which in a few left the potential's cell as it was.", "Our list of phases has no other structure of this formula, so none was compared.", "Ho is calculated as trivalent, with its 4f electrons held in the core, so their moment and levels are left out. Its PAW file is pslibrary's, regenerated with an added f projector that was set by agreement with VASP.", "The gap in r²SCAN+rVV10 is usually too narrow, but the 4f levels that are left out, above all Pr's and Tb's, can really lie inside a wide gap, and make the real one narrower still.", "With spin–orbit coupling a gap in r²SCAN+rVV10 is usually too narrow, so it needn't be nearer the real one than the gap without."], "structure": {"cell": {"a": 7.616, "c": 7.384}, "sites": [["Cs", "1a", 0, 0, 0], ["Pb", "1d", "1/3", "2/3", 0.5], ["Ho", "1f", "2/3", "1/3", 0.5], ["Br", "6l", 0.3928, 0.0232, 0.7243]], "relaxed_in": "r²SCAN+rVV10", "before_relaxation": {"source": "a calculated one from the Alexandria database", "space_group": "P312", "cell": {"a": 7.692, "c": 7.909}, "sites": [["Cs", "1a", 0, 0, 0], ["Pb", "1d", "1/3", "2/3", 0.5], ["Ho", "1f", "2/3", "1/3", 0.5], ["Br", "6l", 0.3868, 0.0243, 0.7087]]}}, "values": {"formation_energy_eV_per_atom": -1.747, "energy_above_hull_meV_per_atom": 46, "band_gap_eV": 4.37, "gap_is_direct": true, "least_direct_gap_eV": 4.37, "density_g_per_cm3": 4.41, "volume_Å3_per_atom": 41.22, "magnetic_order_without_4f_moments": "none", "formation_energy_with_spin_orbit_eV_per_atom": -1.713, "band_gap_with_spin_orbit_eV": 3.42, "least_direct_gap_with_spin_orbit_eV": 3.42, "dimensions_of_bonding": 3, "is_polar": false, "nearest_neighbours_Å": {"Ho–Br": 2.78, "Pb–Br": 3.02, "Cs–Br": 3.55}, "neighbours": {"Cs": "6 Br at 3.55 Å [CsBr₆ octahedron, angles 86 to 93°]", "Pb": "6 Br at 3.02 Å [PbBr₆ octahedron, angles 78 to 99°]", "Ho": "6 Br at 2.78 Å [HoBr₆ octahedron, angles 85 to 99°]", "Br": "1 Ho at 2.78 Å, 1 Pb at 3.02 Å and 1 Cs at 3.55 Å"}, "lowest_mixture_of_other_formulas": [{"formula": "Cs3Ho2Br9", "space_group": "R-3c", "share_of_atoms": 0.389, "formation_energy_eV_per_atom": -2.171, "structure_is_from": "the Materials Project"}, {"formula": "PbBr2", "space_group": "Pnma", "share_of_atoms": 0.333, "formation_energy_eV_per_atom": -1.055, "structure_is_from": "the Materials Project"}, {"formula": "CsHo2Br7", "space_group": "Pnma", "share_of_atoms": 0.278, "formation_energy_eV_per_atom": -2.15, "structure_is_by_analogy": true}], "energy_above_that_mixture_meV_per_atom": 46}, "notes_on_the_results": {"notes": ["Through its 6 Br, Pb shares edges with 3 Ho. Through its 6 Br, Ho shares edges with 3 Pb. That count leaves out Cs.", "The formation energy is relative to bcc Cs, fcc Pb, hcp Ho (with weak ferromagnetic 5d moments in r²SCAN+rVV10; another order or stacking of that metal may lie slightly lower) and solid Br₂.", "Formation energies here have false steps from one lanthanide to the next. The energy above the hull mostly cancels these steps. These calculations overstate the lanthanides' contraction. In our r²SCAN tests against measured cells, insulators' volumes were typically 2% too large with Pr or Nd and 1 to 2% too small with Dy to Tm, against 0.5% too large with Y, La or Lu.", "No moments survive from a start with parallel spins.", "The band gap is direct, at a point near k = (0.33, 0.33, 0.27). Here k is in the reciprocal axes of the conventional cell.", "The earlier builds can't add it with PAW files that hold 4f electrons in the core. The two runs' gaps are 3.42 eV with the coupling and 4.37 eV without it, and the gap that is given adds that change to the ground state's own."], "on_the_method": {"known_error": "On compounds with a large volume per atom in our tests, it missed measured formation enthalpies by 0.06 eV per atom and volumes by 1.7% on average. Its competing phases and elements may have used any of our builds. Put on one zero, their energies agreed within 0.13 meV per atom in nine of ten, but about one magnetic run in fifty ended in another state."}}, "run_times": {"relaxation_and_ground_state": ["The learned potential PET-OMat, first guess at the structure, which DFT may not use (9 atoms): 6 s on 4 vCPUs (AMD EPYC).", "Our DFT code, r²SCAN+rVV10 single point (9 atoms, 3×3×3 k-mesh, spin-polarised): 16 s on 4 vCPUs (Intel Xeon).", "Our DFT code, r²SCAN+rVV10 relaxation (9 atoms, 3×3×3 k-mesh, 9 steps): 44 s on 4 vCPUs (Intel Xeon).", "Our DFT code, r²SCAN+rVV10 relaxation (9 atoms, 5×5×5 k-mesh, 2 steps): 7 s on 16 vCPUs (Intel Xeon).", "Our DFT code, r²SCAN+rVV10 single point with band energies, 3 runs (9 atoms, 3×3×3 k-mesh): from 9 s (bands at 6 k-points) to 35 s (bands at 40 k-points) on 4 vCPUs (Intel Xeon), summing to 59 s.", "Our DFT code, r²SCAN+rVV10 single point with band energies (9 atoms, 3×3×3 k-mesh, bands at 10 k-points): 14 s on 4 vCPUs (Intel Xeon).", "Our DFT code, r²SCAN+rVV10+SOC single point with band energies (9 atoms, 3×3×3 k-mesh, bands at 10 k-points, with a search for the band edges over many further k-points): 1.9 min on 4 vCPUs (Intel Xeon).", "Together these used 19 vCPU-minutes."]}}